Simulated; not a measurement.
{"formula": "TiTa3W4", "space_group": "Immm", "property": "orbital make-up of the electronic states", "method": {"name": "r²SCAN, with Löwdin's projections of the states", "program": "our DFT code", "known_error": "In our tests on 61 crystals, our DFT code and VASP agreed within 0.05 eV on a centre and 1 point on a share nine times in ten, but another choice of orbitals often changes a share by 10 to 60% of itself, and typically moves a centre by 0.1 eV, or by 0.3 for an early metal's d and 0.7 for a metal's p."}, "notes": ["Our DFT code projects the states on free atoms' orbitals, made orthogonal by Löwdin's method, and our own script averages over energy, so counts and shares are approximate.", "A shell's centre is the mean energy of the middle 80% of its filled states, over all its element's atoms, and its marks are the means around their 10% and 90% points. Its count includes its share of the bonds, so a formally empty shell has one too.", "Energies are from the Fermi level, and states are counted down to −17 eV. A shell may have gaps between its marks, so its centre is a mean and needn't be a level. Weight in a distant band can pull a mark far out, and the centre too.", "Densities of states are of both spins, and are converged to about 5%, except beside narrow peaks and in dips. Those at the Fermi level are averaged over about 0.1 eV, so beside a steep edge they take in its tail.", "The rest of the states lies in shells that aren't named, such as most elements' outer s, or in no orbital, as between the atoms. Most metals' empty p shells aren't projected on, so their neighbours' counts and shares take in part of that weight.", "These states are calculated without spin–orbit coupling, which would split Ta 5d and W 5d."], "structure": {"cell": {"a": 4.525, "b": 4.541, "c": 12.948}, "sites": [["Ti", "2a", 0, 0, 0], ["Ta", "2c", 0.5, 0.5, 0], ["Ta", "4j", 0.5, 0, 0.3723], ["W", "4i", 0, 0, 0.2488], ["W", "4j", 0.5, 0, 0.1294]], "relaxed_in": "r²SCAN", "starting_structure": "a calculated one from the Alexandria database"}, "values": {"filled_shells": {"Ti 3d": {"electrons_per_atom": 2.8, "centre_eV": -1.35, "lower_mark_eV": -3.7, "upper_mark_eV": -0.2}, "Ta 5d": {"electrons_per_atom": 4.1, "centre_eV": -1.95, "lower_mark_eV": -4.2, "upper_mark_eV": -0.4}, "W 5d": {"electrons_per_atom": 5.0, "centre_eV": -2.27, "lower_mark_eV": -4.3, "upper_mark_eV": -0.6}}, "states_at_the_fermi_level_per_eV_per_atom": 0.92, "mean_states_per_eV_per_atom_in_ranges_from_the_fermi_level": {"−1.5 to 0 eV": 1.25, "−0.3 to 0 eV": 1.1, "0 to 0.3 eV": 0.73, "0 to 1.5 eV": 0.45}, "shares_at_the_fermi_level_percent": {"W 5d": 34, "Ta 5d": 33, "Ti 3d": 18, "the rest": 15}, "states_at_the_fermi_level_per_eV_per_atom_of_its_element": {"Ti 3d": 1.33, "Ta 5d": 0.81, "W 5d": 0.62}}, "ground_state": {"method": "r²SCAN", "program": "our DFT code", "energy_above_hull_meV_per_atom": 66, "magnetic_order": "none"}, "notes_on_the_results": {"notes": ["Within 1.5 eV of the Fermi level the density of states, per eV and atom and averaged over about 0.1 eV, is highest (1.46) at −0.80 eV. It stays above half of that from −2.48 to +0.18 eV, which reaches beyond those 1.5 eV. Within 1.5 eV of the Fermi level it is lowest (0.31) at +1.05 eV."]}, "run_times": {"this_property": ["Our DFT code, r²SCAN single point with density of states (8 atoms, 8×8×8 k-mesh, 15×15×15 k-mesh for the density of states): 26 s on 16 vCPUs (AMD EPYC)."]}}